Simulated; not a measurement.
{"material": "amorphous Nb₀.₇Si₀.₃O₁.₄₃N₀.₆₁ on InP", "family": "amorphous insulators on silicon, germanium and other cubic channels", "design": {"channel": "InP", "host": "Nb", "guest": "Si", "share": 0.3, "nitrogen": 0.3}, "what": "one periodic stack of amorphous Nb₀.₇Si₀.₃O₁.₄₃N₀.₆₁ and InP(001), with two interfaces", "formula": "In48Nb35N33O80P40Si15", "method": "A stack is periodic, with two abrupt interfaces on InP(001), and has no native oxide, interlayer, hydrogen or fixed charge. Both of the channel's faces end in In. The insulator has just enough extra anions to take the electrons of the faces' cut bonds. The insulator was melted and quenched between the faces by the learned potential PET-MAD, with every mass set to 25 u, under restraints that keep the channel whole, its back bonds free of anions, the anions apart and the film unpolarised. Then r²SCAN relaxed it for up to about eight steps at one k-point, with the channel's inner planes held, and lined up the two sides by the potentials at their atoms. The insulator's edges are medians over 6 cells of the glass alone, which PET-MAD quenched and r²SCAN relaxed. They are from PBE0 with 1/ε∞ of exact exchange, in one snapshot of PET-MAD's zero-point and 300 K vibrations. The channel's edges are HSE06's at r²SCAN's lattice, with the valence edge raised as spin–orbit coupling raises r²SCAN's. The code is our DFT code, but for the channel's lattice and spin–orbit shift and the glass's ε∞, which are VASP's.", "check_against_measurements": {"summary": "This method failed its check, against internal photoemission from one group on 12 channels and photoemission from seven groups on silicon. Between channels, a change in the insulator's conduction edge over the channel's valence edge was 0.68 eV off (root mean square), where 0.5 was allowed and predicting no change gives 0.70. A change of insulator was 0.69 eV off for electrons, against 0.64, and 0.87 for holes, against 0.92. Without silica, both were about twice as far off as predicting no change. Against internal photoemission, the conduction edges of insulators other than silica lay 0.5 eV too low on silicon, on average, and 0.5 eV too high on germanium. Barriers for holes were 0.7 eV too high on average, and Al₂O₃'s and HfO₂'s on silicon 0.9 to 2.3 eV too high. Nine of the alloy channels weren't compared, SiGe among them. The channel's gap, which the barrier for electrons subtracts, is unchecked, as are the density, the permittivity and the bonds.", "properties": {}}, "caveats": ["The potential feels no long-range field, and it sets where the ions near the interface end up, and so the interface's dipole. Melting eight pairs again in r²SCAN moved their mean barriers by up to 0.7 eV, and the standard errors leave that out.", "A stack has a gap if r²SCAN gives it over 0.3 eV at its one k-point. The others are averaged in, and the mean is unsound if they are the majority.", "By our own rule, a cell is partly crystallised if its cations' strongest Bragg peak is over half a perfect crystal's. Glassy ones have 0.15 to 0.4 of it, and some lie between.", "The hybrid's gaps of these glasses can miss those of real films by about 2 eV either way. Silica's is 9.9 eV against a measured 8.9 (Afanas'ev and Stesmans, 2000)."], "this_stack": {"electron_barrier_ev": 1.044, "hole_barrier_ev": 1.754, "r2scan_gap_at_one_k_point_ev": 1.205}, "mean_of_all_stacks": {"electron_barrier_ev": 1.338, "hole_barrier_ev": 1.461, "percent_with_a_gap": 100.0}, "partly_crystallised": false, "strongest_bragg_peak_of_the_cations": 0.178, "mean_atom_of_the_channel_faces": {"bonds_to_insulator_anions": 2.375, "bonds_to_insulator_cations": 0.188, "bonds_along_the_face": 0.0, "share_with_under_four_bonds": 0.0}, "largest_force_left_ev_angstrom": 0.248, "quench_ps": 13.8, "structure_from_learned_potential": {"lattice_angstrom": [[11.81, 0.0, 0.0], [0.0, 11.81, 0.0], [0.0, 0.0, 35.815]], "sites_fractional": [["In", 0.9653, 0.9586, 0.4174], ["In", 0.2561, 0.2562, 0.407], ["In", 0.0331, 0.5633, 0.4124], ["In", 0.281, 0.7909, 0.4156], ["In", 0.5082, 0.9885, 0.4171], ["In", 0.7314, 0.2365, 0.4064], ["In", 0.5095, 0.506, 0.414], ["In", 0.7369, 0.7693, 0.4117], ["P", 0.121, 0.3905, 0.3744], ["P", 0.3792, 0.1179, 0.372], ["P", 0.1269, 0.8826, 0.3745], ["P", 0.3764, 0.6327, 0.375], ["P", 0.6188, 0.3798, 0.3691], ["P", 0.869, 0.1079, 0.3719], ["P", 0.6146, 0.8777, 0.3666], ["P", 0.8726, 0.639, 0.3701], ["In", 0.9962, 0.2501, 0.3328], ["In", 0.2496, 0.0023, 0.3303], ["In", 0.0045, 0.756, 0.3299], ["In", 0.2522, 0.5035, 0.3312], ["In", 0.4955, 0.2479, 0.33], ["In", 0.747, 0.9981, 0.3277], ["In", 0.4956, 0.7448, 0.3286], ["In", 0.7553, 0.5022, 0.3306], ["P", 0.125, 0.125, 0.2885], ["P", 0.375, 0.375, 0.2885], ["P", 0.125, 0.625, 0.2885], ["P", 0.375, 0.875, 0.2885], ["P", 0.625, 0.125, 0.2885], ["P", 0.875, 0.375, 0.2885], ["P", 0.625, 0.625, 0.2885], ["P", 0.875, 0.875, 0.2885], ["In", 0.0, 0.0, 0.2473], ["In", 0.25, 0.25, 0.2473], ["In", 0.0, 0.5, 0.2473], ["In", 0.25, 0.75, 0.2473], ["In", 0.5, 0.0, 0.2473], ["In", 0.75, 0.25, 0.2473], ["In", 0.5, 0.5, 0.2473], ["In", 0.75, 0.75, 0.2473], ["P", 0.125, 0.375, 0.2061], ["P", 0.375, 0.125, 0.2061], ["P", 0.125, 0.875, 0.2061], ["P", 0.375, 0.625, 0.2061], ["P", 0.625, 0.375, 0.2061], ["P", 0.875, 0.125, 0.2061], ["P", 0.625, 0.875, 0.2061], ["P", 0.875, 0.625, 0.2061], ["In", 0.0, 0.25, 0.1649], ["In", 0.25, 0.0, 0.1649], ["In", 0.0, 0.75, 0.1649], ["In", 0.25, 0.5, 0.1649], ["In", 0.5, 0.25, 0.1649], ["In", 0.75, 0.0, 0.1649], ["In", 0.5, 0.75, 0.1649], ["In", 0.75, 0.5, 0.1649], ["P", 0.125, 0.125, 0.1237], ["P", 0.375, 0.375, 0.1237], ["P", 0.125, 0.625, 0.1237], ["P", 0.375, 0.875, 0.1237], ["P", 0.625, 0.125, 0.1237], ["P", 0.875, 0.375, 0.1237], ["P", 0.625, 0.625, 0.1237], ["P", 0.875, 0.875, 0.1237], ["In", 0.9981, 0.9997, 0.0835], ["In", 0.2633, 0.2365, 0.0858], ["In", 0.9938, 0.509, 0.0814], ["In", 0.2456, 0.7525, 0.0811], ["In", 0.5076, 0.991, 0.0821], ["In", 0.7463, 0.2548, 0.0815], ["In", 0.5033, 0.4998, 0.0819], ["In", 0.7547, 0.7475, 0.0797], ["P", 0.1318, 0.3629, 0.0499], ["P", 0.3925, 0.1255, 0.0419], ["P", 0.1215, 0.8853, 0.04], ["P", 0.3687, 0.6188, 0.0416], ["P", 0.634, 0.3879, 0.0383], ["P", 0.8667, 0.1158, 0.0421], ["P", 0.6189, 0.8655, 0.0359], ["P", 0.8952, 0.6466, 0.0369], ["In", 0.997, 0.2566, 0.0108], ["In", 0.2379, 0.0291, 0.0046], ["In", 0.013, 0.8046, 0.9809], ["In", 0.281, 0.4447, 0.0082], ["In", 0.515, 0.2484, 0.999], ["In", 0.7523, 0.9913, 0.9956], ["In", 0.4876, 0.733, 0.996], ["In", 0.7586, 0.5299, 0.9974], ["O", 0.8071, 0.0639, 0.941], ["O", 0.3254, 0.5712, 0.9332], ["O", 0.393, 0.3536, 0.4291], ["Nb", 0.0485, 0.3006, 0.6471], ["Nb", 0.5624, 0.6538, 0.491], ["Si", 0.7141, 0.0861, 0.8488], ["O", 0.2068, 0.8805, 0.7416], ["O", 0.4565, 0.3343, 0.7652], ["O", 0.9857, 0.3104, 0.4731], ["O", 0.4244, 0.2056, 0.6928], ["Si", 0.0409, 0.1843, 0.4706], ["Nb", 0.4559, 0.7587, 0.5967], ["O", 0.0791, 0.1479, 0.5148], ["Nb", 0.3713, 0.2276, 0.743], ["N", 0.9321, 0.5452, 0.4613], ["O", 0.5853, 0.7995, 0.6136], ["O", 0.4535, 0.2311, 0.8468], ["N", 0.2557, 0.3206, 0.5247], ["O", 0.6154, 0.2574, 0.5022], ["O", 0.2805, 0.2995, 0.8985], ["Nb", 0.3884, 0.3917, 0.4813], ["O", 0.783, 0.4045, 0.4907], ["N", 0.1791, 0.181, 0.4548], ["Nb", 0.3043, 0.021, 0.5855], ["Nb", 0.1482, 0.953, 0.8689], ["Nb", 0.4381, 0.4823, 0.5878], ["O", 0.6342, 0.8018, 0.9371], ["O", 0.4016, 0.7478, 0.7077], ["Nb", 0.5295, 0.5729, 0.8495], ["N", 0.0042, 0.9047, 0.8668], ["O", 0.8546, 0.5622, 0.7936], ["O", 0.6081, 0.6633, 0.4397], ["Si", 0.9122, 0.2093, 0.8387], ["O", 0.9593, 0.0894, 0.4549], ["Nb", 0.1939, 0.7176, 0.7244], ["O", 0.7269, 0.7415, 0.4944], ["Si", 0.2793, 0.8403, 0.9389], ["O", 0.5777, 0.8507, 0.7542], ["N", 0.4202, 0.079, 0.7601], ["O", 0.9575, 0.3421, 0.846], ["N", 0.7836, 0.183, 0.8247], ["O", 0.3326, 0.7395, 0.6351], ["O", 0.6765, 0.9219, 0.4455], ["Nb", 0.9057, 0.3266, 0.5732], ["Nb", 0.3794, 0.2672, 0.6466], ["N", 0.083, 0.5437, 0.814], ["O", 0.0123, 0.1683, 0.6622], ["O", 0.6347, 0.1421, 0.9716], ["O", 0.3835, 0.4308, 0.6774], ["O", 0.0231, 0.9564, 0.5514], ["Nb", 0.2604, 0.1672, 0.5023], ["Nb", 0.0885, 0.8079, 0.5485], ["O", 0.0933, 0.3272, 0.5931], ["N", 0.9806, 0.7277, 0.5224], ["O", 0.7628, 0.2857, 0.9307], ["Si", 0.7667, 0.7621, 0.9396], ["Nb", 0.4571, 0.4899, 0.94], ["O", 0.5505, 0.0331, 0.5004], ["O", 0.5536, 0.5811, 0.9682], ["Si", 0.8134, 0.6341, 0.8323], ["O", 0.0579, 0.6477, 0.7387], ["O", 0.7497, 0.3581, 0.5623], ["O", 0.0216, 0.3742, 0.7636], ["N", 0.4138, 0.7925, 0.9459], ["O", 0.1298, 0.7634, 0.5995], ["N", 0.4017, 0.4856, 0.8217], ["Si", 0.7051, 0.1586, 0.9323], ["Si", 0.8887, 0.4061, 0.4615], ["N", 0.216, 0.8068, 0.5158], ["Nb", 0.6549, 0.4068, 0.5216], ["O", 0.3799, 0.1401, 0.6124], ["O", 0.1554, 0.7891, 0.6758], ["N", 0.6438, 0.1265, 0.8911], ["N", 0.3927, 0.8904, 0.5708], ["O", 0.2855, 0.4576, 0.5899], ["O", 0.9361, 0.1684, 0.5678], ["O", 0.1324, 0.0827, 0.9026], ["O", 0.441, 0.1442, 0.9262], ["O", 0.324, 0.0603, 0.8749], ["O", 0.833, 0.8021, 0.9028], ["Nb", 0.9742, 0.0906, 0.9272], ["Nb", 0.3676, 0.4979, 0.7689], ["O", 0.8681, 0.3835, 0.9889], ["Nb", 0.3698, 0.8733, 0.5055], ["O", 0.021, 0.1769, 0.8094], ["Si", 0.5484, 0.1579, 0.4816], ["N", 0.828, 0.7697, 0.8272], ["O", 0.8261, 0.8298, 0.975], ["N", 0.2697, 0.4865, 0.4736], ["O", 0.4785, 0.5822, 0.6326], ["Nb", 0.2383, 0.6378, 0.4895], ["O", 0.4929, 0.4052, 0.545], ["O", 0.9915, 0.4196, 0.542], ["O", 0.7864, 0.9711, 0.5197], ["O", 0.8406, 0.3654, 0.4218], ["O", 0.6852, 0.5729, 0.8406], ["O", 0.1424, 0.5029, 0.9765], ["O", 0.7837, 0.9718, 0.859], ["O", 0.4835, 0.3523, 0.6182], ["Nb", 0.1297, 0.2684, 0.7865], ["Si", 0.8611, 0.8584, 0.8612], ["N", 0.3884, 0.6894, 0.4864], ["N", 0.5217, 0.4872, 0.4761], ["N", 0.4907, 0.4487, 0.8863], ["O", 0.9248, 0.4425, 0.9212], ["O", 0.5125, 0.6589, 0.7997], ["O", 0.1846, 0.9798, 0.8161], ["N", 0.2981, 0.0303, 0.5265], ["O", 0.5356, 0.8115, 0.5146], ["Nb", 0.2838, 0.1533, 0.9229], ["O", 0.1569, 0.1042, 0.5806], ["Nb", 0.9972, 0.5311, 0.7727], ["O", 0.2777, 0.9736, 0.9512], ["O", 0.016, 0.9742, 0.9592], ["N", 0.9819, 0.2315, 0.9521], ["Nb", 0.3729, 0.3533, 0.8573], ["O", 0.1403, 0.5182, 0.8919], ["O", 0.9986, 0.6512, 0.9348], ["O", 0.4142, 0.2037, 0.4832], ["N", 0.7767, 0.6171, 0.943], ["O", 0.4705, 0.5582, 0.7305], ["N", 0.9004, 0.8046, 0.4427], ["N", 0.3783, 0.907, 0.4523], ["N", 0.2429, 0.59, 0.6882], ["O", 0.5044, 0.9171, 0.8898], ["N", 0.3916, 0.8773, 0.791], ["O", 0.2262, 0.3203, 0.8234], ["Nb", 0.5224, 0.9725, 0.7838], ["Si", 0.0448, 0.0904, 0.5557], ["Nb", 0.162, 0.6032, 0.9395], ["Nb", 0.0231, 0.4812, 0.8593], ["O", 0.2344, 0.939, 0.6256], ["Nb", 0.8854, 0.6974, 0.4815], ["O", 0.5101, 0.6955, 0.8826], ["O", 0.9364, 0.1499, 0.8794], ["O", 0.1608, 0.6761, 0.4426], ["Si", 0.2085, 0.8058, 0.6347], ["Nb", 0.4488, 0.7449, 0.7621], ["N", 0.1842, 0.7526, 0.9607], ["O", 0.9021, 0.3582, 0.6231], ["Nb", 0.4898, 0.0707, 0.8755], ["Si", 0.8904, 0.5798, 0.9178], ["O", 0.592, 0.1464, 0.4382], ["O", 0.2228, 0.1764, 0.9703], ["Si", 0.5152, 0.8016, 0.9135], ["O", 0.4561, 0.6283, 0.5628], ["O", 0.6499, 0.5661, 0.5274], ["N", 0.2167, 0.1565, 0.7586], ["N", 0.8965, 0.5803, 0.8693], ["Si", 0.8821, 0.3361, 0.9465], ["N", 0.2538, 0.3877, 0.7456], ["O", 0.0586, 0.4148, 0.6858], ["N", 0.4102, 0.3728, 0.9723], ["O", 0.238, 0.8406, 0.8942], ["Nb", 0.1616, 0.4181, 0.5532], ["Nb", 0.2651, 0.9921, 0.7724], ["N", 0.2233, 0.3002, 0.6549], ["Nb", 0.6718, 0.9107, 0.4976], ["O", 0.174, 0.57, 0.5372], ["Nb", 0.4038, 0.6033, 0.6802], ["Nb", 0.2198, 0.4269, 0.6938], ["N", 0.2923, 0.6484, 0.7639], ["N", 0.584, 0.0377, 0.8278]]}, "structure_after_r2scan": {"lattice_angstrom": [[11.81, 0.0, 0.0], [0.0, 11.81, 0.0], [0.0, 0.0, 35.815]], "sites_fractional": [["In", 0.9647, 0.9505, 0.4166], ["In", 0.2495, 0.2492, 0.4079], ["In", 0.0252, 0.5443, 0.4121], ["In", 0.281, 0.7809, 0.4117], ["In", 0.5151, 0.9892, 0.4148], ["In", 0.7474, 0.2392, 0.4085], ["In", 0.5088, 0.5002, 0.4164], ["In", 0.7437, 0.7613, 0.4103], ["P", 0.1214, 0.3846, 0.3724], ["P", 0.3804, 0.1183, 0.3729], ["P", 0.1274, 0.88, 0.3737], ["P", 0.3813, 0.6253, 0.3743], ["P", 0.624, 0.3766, 0.3722], ["P", 0.8685, 0.1014, 0.3713], ["P", 0.6173, 0.871, 0.3661], ["P", 0.8745, 0.6324, 0.3695], ["In", 0.9939, 0.2466, 0.3329], ["In", 0.2507, 0.0029, 0.3302], ["In", 0.0041, 0.7543, 0.3297], ["In", 0.2523, 0.5015, 0.3309], ["In", 0.4977, 0.2491, 0.3308], ["In", 0.7448, 0.9958, 0.3273], ["In", 0.4944, 0.7429, 0.3281], ["In", 0.7529, 0.4998, 0.3303], ["P", 0.125, 0.125, 0.2885], ["P", 0.375, 0.375, 0.2885], ["P", 0.125, 0.625, 0.2885], ["P", 0.375, 0.875, 0.2885], ["P", 0.625, 0.125, 0.2885], ["P", 0.875, 0.375, 0.2885], ["P", 0.625, 0.625, 0.2885], ["P", 0.875, 0.875, 0.2885], ["In", 0.0, 0.0, 0.2473], ["In", 0.25, 0.25, 0.2473], ["In", 0.0, 0.5, 0.2473], ["In", 0.25, 0.75, 0.2473], ["In", 0.5, 0.0, 0.2473], ["In", 0.75, 0.25, 0.2473], ["In", 0.5, 0.5, 0.2473], ["In", 0.75, 0.75, 0.2473], ["P", 0.125, 0.375, 0.2061], ["P", 0.375, 0.125, 0.2061], ["P", 0.125, 0.875, 0.2061], ["P", 0.375, 0.625, 0.2061], ["P", 0.625, 0.375, 0.2061], ["P", 0.875, 0.125, 0.2061], ["P", 0.625, 0.875, 0.2061], ["P", 0.875, 0.625, 0.2061], ["In", 0.0, 0.25, 0.1649], ["In", 0.25, 0.0, 0.1649], ["In", 0.0, 0.75, 0.1649], ["In", 0.25, 0.5, 0.1649], ["In", 0.5, 0.25, 0.1649], ["In", 0.75, 0.0, 0.1649], ["In", 0.5, 0.75, 0.1649], ["In", 0.75, 0.5, 0.1649], ["P", 0.125, 0.125, 0.1237], ["P", 0.375, 0.375, 0.1237], ["P", 0.125, 0.625, 0.1237], ["P", 0.375, 0.875, 0.1237], ["P", 0.625, 0.125, 0.1237], ["P", 0.875, 0.375, 0.1237], ["P", 0.625, 0.625, 0.1237], ["P", 0.875, 0.875, 0.1237], ["In", 0.9964, 0.0016, 0.0835], ["In", 0.2624, 0.2371, 0.0856], ["In", 0.9926, 0.5102, 0.0813], ["In", 0.2448, 0.7528, 0.0816], ["In", 0.5068, 0.992, 0.082], ["In", 0.7451, 0.2554, 0.0813], ["In", 0.5021, 0.5003, 0.0817], ["In", 0.754, 0.7483, 0.0795], ["P", 0.1289, 0.3632, 0.0501], ["P", 0.3906, 0.1255, 0.0415], ["P", 0.1191, 0.884, 0.0407], ["P", 0.3656, 0.6188, 0.0418], ["P", 0.6319, 0.3874, 0.0379], ["P", 0.8641, 0.116, 0.0417], ["P", 0.6171, 0.8658, 0.0358], ["P", 0.8938, 0.647, 0.0363], ["In", 0.9933, 0.2587, 0.0109], ["In", 0.2355, 0.0268, 0.0052], ["In", 0.0093, 0.8042, 0.9827], ["In", 0.2761, 0.4466, 0.0083], ["In", 0.5108, 0.2492, 0.9982], ["In", 0.7494, 0.9914, 0.9953], ["In", 0.4846, 0.7334, 0.9964], ["In", 0.7535, 0.5308, 0.997], ["O", 0.8044, 0.0641, 0.9409], ["O", 0.3199, 0.5726, 0.9353], ["O", 0.3629, 0.3739, 0.4294], ["Nb", 0.0804, 0.3008, 0.6377], ["Nb", 0.5743, 0.6438, 0.4914], ["Si", 0.7136, 0.0877, 0.8497], ["O", 0.208, 0.8861, 0.7434], ["O", 0.4679, 0.3456, 0.7643], ["O", 0.9708, 0.2944, 0.4836], ["O", 0.4322, 0.2092, 0.6953], ["Si", 0.0443, 0.1808, 0.471], ["Nb", 0.4865, 0.7527, 0.6012], ["O", 0.0834, 0.1134, 0.5106], ["Nb", 0.3801, 0.235, 0.745], ["N", 0.9308, 0.5317, 0.4634], ["O", 0.6112, 0.7922, 0.6214], ["O", 0.4469, 0.2307, 0.8471], ["N", 0.2892, 0.3032, 0.5294], ["O", 0.6125, 0.2357, 0.5073], ["O", 0.2734, 0.2952, 0.8986], ["Nb", 0.3786, 0.3778, 0.4814], ["O", 0.7601, 0.373, 0.4731], ["N", 0.1837, 0.2028, 0.4601], ["Nb", 0.3381, 0.0124, 0.5833], ["Nb", 0.1469, 0.9503, 0.8692], ["Nb", 0.4671, 0.4854, 0.589], ["O", 0.6319, 0.8029, 0.9374], ["O", 0.3908, 0.756, 0.7093], ["Nb", 0.5275, 0.5724, 0.85], ["N", 0.0029, 0.9015, 0.8663], ["O", 0.8546, 0.5649, 0.7933], ["O", 0.6186, 0.6503, 0.441], ["Si", 0.9141, 0.2105, 0.8388], ["O", 0.9694, 0.0946, 0.4482], ["Nb", 0.2022, 0.7264, 0.7247], ["O", 0.7369, 0.7409, 0.496], ["Si", 0.2766, 0.8384, 0.9391], ["O", 0.5788, 0.8519, 0.7533], ["N", 0.4268, 0.0864, 0.7631], ["O", 0.9593, 0.3441, 0.8449], ["N", 0.7845, 0.1834, 0.8256], ["O", 0.3494, 0.7438, 0.6359], ["O", 0.6918, 0.918, 0.4432], ["Nb", 0.9489, 0.3264, 0.5653], ["Nb", 0.3999, 0.26, 0.6463], ["N", 0.0831, 0.5495, 0.8139], ["O", 0.054, 0.1627, 0.6484], ["O", 0.6322, 0.1421, 0.9718], ["O", 0.3987, 0.4433, 0.6822], ["O", 0.0517, 0.94, 0.5583], ["Nb", 0.2585, 0.1589, 0.5097], ["Nb", 0.1113, 0.7856, 0.5491], ["O", 0.1229, 0.3279, 0.5846], ["N", 0.9921, 0.7281, 0.5207], ["O", 0.7598, 0.286, 0.9313], ["Si", 0.7644, 0.7626, 0.9397], ["Nb", 0.4525, 0.4936, 0.9408], ["O", 0.5492, 0.0184, 0.4946], ["O", 0.5524, 0.5795, 0.9701], ["Si", 0.8105, 0.6334, 0.8321], ["O", 0.0667, 0.6516, 0.7388], ["O", 0.7941, 0.354, 0.5492], ["O", 0.0284, 0.3818, 0.7626], ["N", 0.4115, 0.7907, 0.946], ["O", 0.1429, 0.7518, 0.6018], ["N", 0.3966, 0.4851, 0.8223], ["Si", 0.7026, 0.1589, 0.9326], ["Si", 0.8924, 0.3908, 0.4603], ["N", 0.2337, 0.8134, 0.5141], ["Nb", 0.6694, 0.3868, 0.5176], ["O", 0.4028, 0.1333, 0.614], ["O", 0.1717, 0.7974, 0.6755], ["N", 0.6409, 0.1283, 0.8915], ["N", 0.4322, 0.889, 0.5765], ["O", 0.3139, 0.4741, 0.5835], ["O", 0.9662, 0.1633, 0.5672], ["O", 0.1296, 0.0768, 0.9034], ["O", 0.4376, 0.1436, 0.9273], ["O", 0.3233, 0.0579, 0.876], ["O", 0.8325, 0.8033, 0.9033], ["Nb", 0.9719, 0.0903, 0.9276], ["Nb", 0.3728, 0.5035, 0.7698], ["O", 0.8649, 0.3855, 0.9887], ["Nb", 0.3882, 0.8773, 0.4997], ["O", 0.0217, 0.1774, 0.8091], ["Si", 0.5457, 0.15, 0.4803], ["N", 0.8206, 0.7699, 0.8281], ["O", 0.8224, 0.8294, 0.9754], ["N", 0.253, 0.478, 0.494], ["O", 0.4919, 0.5874, 0.6342], ["Nb", 0.2472, 0.6493, 0.4903], ["O", 0.5359, 0.4016, 0.5518], ["O", 0.0277, 0.4409, 0.5382], ["O", 0.7902, 0.9776, 0.5171], ["O", 0.8904, 0.3473, 0.4175], ["O", 0.683, 0.5712, 0.841], ["O", 0.1355, 0.5046, 0.9774], ["O", 0.7841, 0.9742, 0.8606], ["O", 0.4997, 0.3581, 0.6229], ["Nb", 0.1296, 0.2717, 0.7867], ["Si", 0.8581, 0.8586, 0.8616], ["N", 0.3998, 0.6718, 0.4837], ["N", 0.5149, 0.4687, 0.479], ["N", 0.4845, 0.4499, 0.887], ["O", 0.9206, 0.4421, 0.9205], ["O", 0.5088, 0.6558, 0.8002], ["O", 0.1877, 0.9847, 0.817], ["N", 0.3407, 0.0219, 0.5252], ["O", 0.5427, 0.8039, 0.51], ["Nb", 0.2799, 0.1498, 0.9236], ["O", 0.1929, 0.111, 0.5672], ["Nb", 0.9988, 0.538, 0.7723], ["O", 0.2758, 0.9715, 0.9518], ["O", 0.0109, 0.9741, 0.9601], ["N", 0.9791, 0.232, 0.9523], ["Nb", 0.3669, 0.3525, 0.8588], ["O", 0.1383, 0.5176, 0.8922], ["O", 0.9941, 0.6504, 0.9346], ["O", 0.4134, 0.1977, 0.4791], ["N", 0.7735, 0.6176, 0.9427], ["O", 0.4805, 0.5806, 0.7324], ["N", 0.9065, 0.7933, 0.4422], ["N", 0.3829, 0.8965, 0.4474], ["N", 0.2472, 0.5914, 0.6881], ["O", 0.5028, 0.9169, 0.8898], ["N", 0.3952, 0.8807, 0.7915], ["O", 0.2208, 0.3258, 0.8244], ["Nb", 0.5251, 0.9746, 0.7842], ["Si", 0.0649, 0.0744, 0.5549], ["Nb", 0.1549, 0.6044, 0.9403], ["Nb", 0.0234, 0.484, 0.8588], ["O", 0.2436, 0.938, 0.6193], ["Nb", 0.8921, 0.69, 0.482], ["O", 0.5106, 0.6949, 0.8832], ["O", 0.9387, 0.1522, 0.8796], ["O", 0.1736, 0.6613, 0.4424], ["Si", 0.2233, 0.8073, 0.6338], ["Nb", 0.4562, 0.7448, 0.7609], ["N", 0.1808, 0.7529, 0.9616], ["O", 0.9299, 0.3584, 0.6143], ["Nb", 0.4872, 0.071, 0.876], ["Si", 0.8862, 0.5792, 0.9172], ["O", 0.5982, 0.1476, 0.4378], ["O", 0.218, 0.1737, 0.9707], ["Si", 0.5134, 0.8019, 0.9137], ["O", 0.5026, 0.6287, 0.5641], ["O", 0.6785, 0.5484, 0.5193], ["N", 0.2234, 0.1623, 0.7603], ["N", 0.8952, 0.5809, 0.8688], ["Si", 0.8797, 0.3367, 0.9465], ["N", 0.262, 0.3916, 0.7458], ["O", 0.0759, 0.4003, 0.6817], ["N", 0.4051, 0.3751, 0.9722], ["O", 0.2353, 0.8372, 0.8946], ["Nb", 0.1926, 0.4441, 0.545], ["Nb", 0.2697, 0.9964, 0.774], ["N", 0.2513, 0.3141, 0.6504], ["Nb", 0.6829, 0.9062, 0.4947], ["O", 0.1841, 0.6119, 0.5429], ["Nb", 0.4087, 0.6069, 0.681], ["Nb", 0.2302, 0.4297, 0.6936], ["N", 0.2936, 0.6528, 0.7651], ["N", 0.5838, 0.0403, 0.8289]]}, "definitions": "The barrier for holes is the channel's valence edge less the insulator's, and that for electrons is the insulator's conduction edge less the channel's. By our own rule, the glass's valence edge passes over one filled level for every 20 anions, which in oxides usually puts it 0.2 to 0.7 eV under the highest, and with nitrogen can put it further. Its conduction edge passes over up to as many empty levels that are spread over fewer than ten atoms.", "run_times": ["r²SCAN and HSE06 on the channel's crystal in our DFT code (8 atoms): 28 s on 16 vCPUs (AMD EPYC).", "melt, quench and vibrations of the glass with PET-MAD, 6 runs (104 atoms): 1,892 to 3,090 s each on 4 vCPUs (AMD EPYC).", "r²SCAN relaxation of the glass in our DFT code, 6 runs (104 atoms): 329 to 1,751 s each on 16 vCPUs (AMD EPYC, Intel Xeon).", "levels of the glass in our DFT code, once with HSE06 and twice with dielectric-dependent PBE0, 6 runs (104 atoms): 271 to 624 s each on 16 vCPUs (Intel Xeon).", "melt and quench of the insulator on the channel with PET-MAD, 10 runs (251 atoms): 1,198 to 1,576 s each on 16 vCPUs (AMD EPYC).", "r²SCAN relaxation of the stack in our DFT code, 10 runs (251 atoms): 214 to 502 s each on 16 vCPUs (AMD EPYC, Intel Xeon)."]}